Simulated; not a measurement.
{"formula": "Cu3PSe4", "space_group": "Pmn2_1", "property": "point defect", "of": {"defect": "Sb on Se's site", "site": ["Se", "4b", 0.2427, 0.6639, 0.6168]}, "method": {"name": "HSE06 supercell at one k-point, with the atoms held where r²SCAN left them after a search in PBEsol, and corrected for its size", "program": "VASP 6.6.1, with our DFT code for the band gap and the permittivities, our DFT code for the step to the valence-band top, and pydefect 0.10.1 for the correction", "known_error": "Only two deep acceptors' levels were checked, which were 0.06 and 0.13 eV deeper than measured. Any check of this hybrid's levels against measurement, here or in the notes, used r²SCAN's step from the supercell's highest filled level to the valence-band top. None was repeated with the hybrid's own step, which is used here. That step is calculated in our DFT code, and is taken to be the same in VASP."}, "notes": ["Only the nearest neighbours are listed, so longer bonds may be left out.", "The remaining notes are on the crystal's structure and ground state.", "r²SCAN puts Cu's and Ag's filled d levels too high, so such a compound's gap is typically 0.6 to 1.1 eV too narrow, and can close."], "caution": "Some of these results are doubtful; see the notes after them.", "structure": {"cell": {"a": 7.675, "b": 6.668, "c": 6.377}, "sites": [["Cu", "2a", 0, 0.1539, 0], ["Cu", "4b", 0.2465, 0.3242, 0.4897], ["P", "2a", 0, 0.8275, 0.4989], ["Se", "2a", 0, 0.1453, 0.623], ["Se", "2a", 0, 0.8214, 0.1423], ["Se", "4b", 0.2427, 0.6639, 0.6168]], "relaxed_in": "r²SCAN", "starting_structure": "a measured one from the Crystallography Open Database"}, "values": {"host_band_gap_eV": 1.06, "stable_charges": [0, -1], "transition_levels": [{"charges": "0/-1", "above_valence_band_eV": null, "below_conduction_band_eV": null}]}, "ground_state": {"method": "r²SCAN", "program": "our DFT code", "energy_above_hull_meV_per_atom": 0, "magnetic_order": "none"}, "notes_on_the_results": {"notes": ["Charges from +1 to −1 were calculated, in a supercell of 64 atoms whose images lie 12.0 Å apart. There, at one mean-value k-point, away from Γ, VASP relaxed eight defect structures with PBEsol, and then, with r²SCAN, the best at each charge that the defect held. A relaxation stops, often at its first step in the second functional, once it is predicted to gain under 4 meV more in the first or 8 meV in the second, and that gain is counted. One that runs out of steps may have up to 50 meV left. The size correction (after Kumagai and Oba) uses a static permittivity of 12.3 to 13.1 by axis, from our DFT code's perturbation theory with r²SCAN. That functional gives this crystal a direct gap of only 0.34 eV, so the permittivity is a rough one, from a coarse k-mesh that avoids the points of high symmetry. Of three sites it is on the one that is lowest at a charge of −1, by 0.20 and 0.27 eV in PBEsol. Its other charges were started only there, and on another site its levels may differ.", "VASP then ran HSE06 on three of the defect's structures and on the perfect cell, with the atoms held. Those are the states that were stable in r²SCAN or might become so, and the hybrid hasn't tested any other charge. The valence-band top is the perfect cell's highest level, moved by HSE06's own step from its k-point to the true top, and the gap of 1.1 eV is HSE06's by our DFT code. The step from the perfect cell's highest filled level to the valence-band top is 0.22 eV, by two HSE06 runs in our DFT code on r²SCAN's structures: the perfect supercell at its one k-point, and the crystal's own cell on a k-mesh. Having only one k-point shifts that level, usually downwards through the exact exchange, and counting the step from it cancels that error.", "A carrier that is widely spread in r²SCAN isn't shown to be localised in the hybrid. In so small a cell its exchange with itself and the size correction then make its level too deep, so that isn't settled. In our tests such acceptors came out 0.15 to 0.35 eV deeper than measured.", "As the Fermi level rises through the gap, the defect's charge goes from 0 to −1. (0/−1) isn't settled, and came out 0.51 eV above the valence-band top and 0.56 eV below the conduction-band bottom. No positive state was found to be stable in the gap (though the crossing (+1/0) lies only 0.09 eV inside the valence band).", "At a charge of −1, it has 3 Cu at 2.48 Å and 1 P at 2.48 Å, where Se had 1 P at 2.29 Å and 3 Cu at 2.38 to 2.44 Å. At a charge of 0, with one unpaired electron and 43% of the atoms' spin on one Sb and one Cu, it has 3 Cu at 2.45 to 2.56 Å and 1 P at 2.51 Å, where Se had 1 P at 2.29 Å and 3 Cu at 2.38 to 2.44 Å.", "Not every starting structure settled in the search for a distortion that traps a hole at a charge of −1, so a lower state at a charge of 0 may have been missed."]}, "run_times": {"this_property": ["Our DFT code, r²SCAN single point (16 atoms, 36 k-points): 10 s on 4 vCPUs (AMD EPYC).", "Our DFT code, HSE06 single point with band energies (16 atoms, 54 k-points, bands at 3 k-points): 4.8 min on 16 vCPUs (AMD EPYC).", "Our DFT code, r²SCAN single point with band energies (16 atoms, 64 k-points, bands at 4 k-points): 28 s on 4 vCPUs (AMD EPYC).", "Our DFT code, r²SCAN DFPT permittivity and Born charges with their ground state (16 atoms, 36 k-points): 5.7 min on 16 vCPUs (AMD EPYC).", "Our DFT code, r²SCAN DFPT Γ-point phonons with their ground state (16 atoms, 36 k-points): 51 min on 16 vCPUs (AMD EPYC).", "pydefect, finite-size charge corrections, 10 runs: 2 to 3 s each on 4 vCPUs (AMD EPYC), summing to 22 s.", "Our DFT code, HSE06 single point of the perfect supercell for the step to the valence-band top (64 atoms, 1 k-point): 22 s on 16 vCPUs (Intel Xeon).", "Our DFT code, HSE06 single point with band edges for the step to the valence-band top (16 atoms, 64 k-points): 30 s on 16 vCPUs (Intel Xeon).", "Its runs, timed or not, include those on the perfect crystal, and the semilocal search for the defect's structures."]}}